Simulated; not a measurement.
{"material": "amorphous Ge₃₄Se₆₆", "family": "infrared chalcogenide glasses", "design": {"base": "Se", "second": "Ge", "second_percent": 34, "third": null, "third_percent": 0, "fourth": null, "fourth_percent": 0}, "nominal_atomic_percent": {"Ge": 34.0, "Se": 66.0}, "method": "One cell of this glass, which learned potentials quenched from the melt and DFT then relaxed. One cell's values scatter about the glass's. The melts were cooled under a load, which was chosen to bring six trial glasses near their measured densities. So fast a quench leaves more disorder than a real glass has, and the composition may really crystallise or unmix. VASP then calculated the cells in r²SCAN+rVV10 at one k-point, without spin. A cell counts as relaxed if no force is over 0.15 eV/Å. A learned potential proposes how the ions follow a strain or a field, and directions in which it slides are pinned. That can leave one cell's modulus a fifth too high. The moduli are Voigt's averages, an upper bound. Neighbours are counted within 0.4 Å of the sum of their covalent radii but not across four-membered rings, and their means are over the atoms. The mean bond length averages each kind of bond's median. The formation energy is from the elements' crystals and molecules, whose runs had their own cutoff and k-meshes, with no correction. The electrons' responses are plain r²SCAN's. The spectrum is of independent electrons on a finer mesh, with the empty bands raised by HSE06's shift. Tauc's line is fitted where α is 100,000 to 400,000 per cm. The index is at 1550 nm, from that spectrum alone. The index leaves out the defects' absorption, below the Tauc gap or under 0.25 eV in r²SCAN. A nearly gapless cell's index can be a fifth from the others'.", "check_against_measurements": {"summary": "Against measurements on chalcogenide films and glasses, this method's mean error, and its root-mean-square error in a change, were: density 3% low and 4% (32 cases, and 1 with no value); Young's modulus 14% low and 20% (32 cases); index 7% high and 11% (18 cases); dielectric constant κ 4% high and 24% (8 cases, and 2 with no value); Tauc gap 22% low and 29% (27 cases). Over amorphous materials of all sorts, they were 1% high and 2% for 50 bond lengths, and 1% high and 13% for 53 coordination numbers. Between like materials the Tauc gap did no better than predicting no change. There were too few cases to judge dielectric constant κ. No formation energy or thermal conductivity was compared.", "properties": {"density": {"bar": "met", "least_change_taken_as_resolved": "10%"}, "Young's modulus": {"bar": "missed, with an error in a change of 20%, against a bar of 13% and 44% for predicting no change", "least_change_taken_as_resolved": "22%"}, "refractive index": {"bar": "missed, with an error in a change of 11%, against a bar of 3.5% and 22% for predicting no change", "least_change_taken_as_resolved": "13%"}, "mean bond length": {"bar": "missed, with an error in a change of 2.7% among films, against a bar of 2% and 22% for predicting no change", "least_change_taken_as_resolved": "4%"}, "mean coordination number": {"bar": "missed, with an error in a change of 13% (15% among films), against a bar of 10% and 69% for predicting no change", "least_change_taken_as_resolved": "17%"}}, "failed": {"Tauc gap, between like materials": "an error in a change of 29%, against a bar of 9% and 24% for predicting no change"}}, "atoms_in_the_cell": {"Ge": 34, "Se": 66}, "density_g_per_cm3": 4.074, "youngs_modulus_gpa": 13.609, "mean_coordination": 2.64, "mean_bond_length_angstrom": 2.378, "formation_energy_ev_per_atom": -0.195, "static_dielectric_constant": 8.715, "refractive_index": 2.451, "tauc_gap_ev": 1.607, "bulk_modulus_gpa": 13.003, "shear_modulus_gpa": 5.133, "electronic_dielectric_constant": 5.823, "hse06_gap_between_levels_at_gamma_ev": 1.395, "failures": [], "structure_from_the_learned_potential": {"cubic_cell_side_angstrom": 14.673, "positions_angstrom": {"Ge": [[9.828, 9.903, 2.778], [10.239, 13.904, 11.891], [6.623, 8.19, 11.595], [5.835, 0.072, 9.362], [12.78, 9.068, 0.896], [6.256, 5.552, 6.938], [11.4, 3.156, 6.276], [8.462, 11.23, 5.333], [6.735, 9.268, 2.229], [1.006, 10.006, 6.232], [8.499, 6.428, 9.141], [12.794, 4.441, 14.314], [11.746, 1.144, 13.751], [7.422, 14.573, 5.943], [0.937, 1.19, 4.99], [11.18, 3.083, 2.531], [8.16, 3.18, 4.651], [14.547, 1.997, 8.164], [4.401, 9.13, 4.829], [0.404, 11.704, 0.277], [4.415, 6.401, 9.46], [6.866, 0.119, 12.808], [12.017, 6.78, 12.044], [8.76, 12.588, 8.58], [12.017, 6.048, 8.097], [1.117, 9.317, 2.832], [4.732, 1.678, 0.38], [13.365, 10.391, 11.797], [3.297, 0.261, 12.103], [2.262, 7.091, 12.589], [13.991, 8.85, 8.511], [13.294, 3.862, 10.766], [3.101, 1.194, 2.878], [5.045, 6.998, 14.543]], "Se": [[7.037, 1.713, 14.554], [4.945, 13.413, 12.861], [14.444, 8.406, 10.762], [0.652, 2.51, 10.304], [8.423, 13.054, 13.143], [0.633, 14.058, 14.475], [3.224, 0.549, 5.125], [12.165, 13.548, 13.203], [2.625, 7.798, 3.745], [11.813, 1.759, 4.413], [8.793, 8.247, 10.638], [5.032, 8.612, 9.88], [6.538, 4.924, 9.377], [11.785, 8.954, 13.398], [11.696, 8.374, 7.987], [10.326, 4.977, 9.47], [0.578, 3.178, 6.246], [10.617, 1.192, 1.172], [3.507, 0.39, 9.727], [6.022, 4.209, 5.025], [14.245, 10.233, 4.364], [4.318, 3.138, 2.19], [0.103, 7.868, 1.195], [14.367, 11.099, 7.929], [0.776, 10.38, 13.069], [11.957, 5.389, 5.818], [6.525, 12.478, 9.36], [5.006, 10.637, 2.819], [3.137, 10.931, 6.007], [10.359, 11.856, 4.032], [0.864, 7.775, 7.088], [6.501, 12.521, 5.147], [2.994, 5.314, 10.889], [1.15, 13.92, 12.196], [9.239, 4.431, 2.958], [14.076, 5.368, 8.95], [4.262, 9.134, 13.81], [14.224, 5.724, 12.869], [8.13, 8.993, 4.3], [14.211, 14.132, 5.82], [8.056, 7.094, 6.918], [9.061, 3.165, 6.814], [3.033, 5.851, 14.657], [12.948, 4.6, 2.018], [8.453, 10.211, 0.871], [4.011, 6.261, 7.126], [4.066, 14.317, 1.394], [8.933, 10.467, 7.512], [0.545, 14.4, 7.915], [9.46, 14.278, 7.092], [12.927, 11.393, 1.316], [6.526, 6.193, 12.831], [0.755, 1.589, 2.673], [10.719, 5.088, 13.544], [6.293, 6.957, 1.908], [2.151, 11.192, 1.764], [5.877, 1.144, 7.25], [11.35, 8.141, 2.568], [10.281, 1.617, 11.917], [7.148, 1.386, 10.814], [6.27, 10.061, 13.006], [12.136, 2.042, 8.258], [7.683, 0.999, 3.861], [3.373, 2.35, 13.212], [13.746, 2.332, 13.718], [10.652, 12.513, 10.016]]}}, "structure_relaxed_by_dft": {"cubic_cell_side_angstrom": 14.63, "positions_angstrom": {"Ge": [[9.876, 9.845, 2.739], [10.218, 13.883, 11.834], [6.573, 8.199, 11.634], [5.816, 0.068, 9.299], [12.776, 9.038, 0.864], [6.219, 5.538, 6.951], [11.344, 3.199, 6.267], [8.432, 11.198, 5.279], [6.765, 9.254, 2.164], [0.999, 9.959, 6.189], [8.443, 6.448, 9.172], [12.789, 4.445, 14.29], [11.768, 1.135, 13.713], [7.376, 14.537, 5.9], [0.895, 1.123, 4.969], [11.169, 3.056, 2.53], [8.121, 3.17, 4.612], [14.472, 1.992, 8.134], [4.419, 9.152, 4.784], [0.405, 11.72, 0.315], [4.354, 6.452, 9.485], [6.875, 0.097, 12.731], [12.06, 6.771, 11.934], [8.746, 12.559, 8.506], [11.942, 6.048, 8.116], [1.105, 9.28, 2.827], [4.737, 1.645, 0.356], [13.385, 10.412, 11.775], [3.296, 0.263, 12.044], [2.12, 7.048, 12.71], [13.964, 8.817, 8.513], [13.259, 3.855, 10.773], [3.08, 1.089, 2.85], [4.955, 6.952, 14.554]], "Se": [[7.041, 1.694, 14.484], [4.945, 13.355, 12.761], [14.498, 8.421, 10.757], [0.635, 2.485, 10.277], [8.426, 12.984, 13.084], [0.596, 14.067, 14.407], [3.173, 0.427, 5.094], [12.183, 13.512, 13.102], [2.65, 7.783, 3.734], [11.805, 1.776, 4.433], [8.768, 8.235, 10.716], [5.031, 8.655, 9.882], [6.483, 4.953, 9.391], [11.767, 8.934, 13.331], [11.639, 8.383, 8.073], [10.242, 4.957, 9.473], [0.593, 3.14, 6.207], [10.73, 1.097, 1.226], [3.499, 0.415, 9.668], [5.981, 4.185, 5.042], [14.137, 10.1, 4.363], [4.299, 3.06, 2.2], [0.152, 7.839, 1.148], [14.304, 11.06, 7.872], [0.824, 10.379, 13.092], [11.889, 5.444, 5.821], [6.494, 12.428, 9.243], [5.04, 10.621, 2.711], [3.111, 10.933, 5.959], [10.361, 11.808, 4.016], [0.86, 7.73, 7.076], [6.455, 12.488, 5.089], [2.869, 5.397, 10.856], [1.144, 13.897, 12.138], [9.213, 4.399, 2.901], [14.01, 5.366, 8.939], [4.146, 9.088, 13.846], [14.258, 5.724, 12.844], [8.153, 8.957, 4.241], [14.119, 14.036, 5.813], [7.993, 7.117, 6.953], [9.012, 3.174, 6.782], [3.007, 5.704, 0.05], [12.921, 4.609, 2.03], [8.514, 10.133, 0.807], [3.972, 6.26, 7.143], [4.051, 14.211, 1.312], [8.935, 10.437, 7.455], [0.468, 14.336, 7.921], [9.448, 14.224, 6.989], [12.858, 11.364, 1.296], [6.424, 6.169, 12.809], [0.732, 1.513, 2.64], [10.737, 5.087, 13.459], [6.289, 6.936, 1.91], [2.096, 11.248, 1.867], [5.861, 1.185, 7.214], [11.379, 8.067, 2.537], [10.231, 1.649, 11.933], [7.198, 1.341, 10.729], [6.174, 10.028, 13.111], [12.069, 2.072, 8.241], [7.641, 0.991, 3.815], [3.402, 2.358, 13.137], [13.757, 2.357, 13.671], [10.636, 12.514, 9.94]]}}, "run_times": ["melt and quench on a learned NEP in LAMMPS, and an anneal on PET-MAD-S 1.6, 6 runs (100 atoms): 738 to 1,426 s each on 4 vCPUs (AMD EPYC, Intel Xeon).", "r²SCAN+rVV10 relaxation in VASP, 6 runs (100 atoms): 530 to 1,140 s each on 16 vCPUs (AMD EPYC, Intel Xeon).", "r²SCAN response to a field in VASP, 4 runs (100 atoms): 1,056 to 2,379 s each on 16 vCPUs (AMD EPYC, Intel Xeon).", "r²SCAN+rVV10 force constants in VASP, 4 runs (100 atoms): 523 to 826 s each on 16 vCPUs (AMD EPYC, Intel Xeon).", "r²SCAN+rVV10 elastic constants in VASP, 6 runs (100 atoms): 701 to 1,285 s each on 16 vCPUs (AMD EPYC, Intel Xeon).", "HSE06 levels in VASP, 4 runs (100 atoms): 161 to 262 s each on 16 vCPUs (AMD EPYC, Intel Xeon).", "r²SCAN optical spectrum in VASP, 4 runs (100 atoms): 353 to 557 s each on 16 vCPUs (AMD EPYC, Intel Xeon)."]}